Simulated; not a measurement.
{"formula": "NiCu", "space_group": "P4/mmm", "property": "dilute substitutional solute", "of": {"solute": "Ta"}, "method": {"name": "r²SCAN supercell, relaxed in a fixed cell and corrected for its strain", "program": "our DFT code", "known_error": "In pure non-magnetic metals, plain r²SCAN missed 22 measured heats of solution by 0.13 eV on average and up to 0.5, 32 changes of volume by 0.6 Å³ and up to 3.8, with transition metals' the worst, and 18 bindings with a vacancy by 0.07 eV and up to 0.2, and all three heats at saturation were 0.3 to 0.7 eV too high; no compound was checked; no magnet was checked in this functional."}, "notes": ["One atom of Ta took the place of one of Cu or Ni in a ferromagnetic supercell of 64 atoms that repeats every 9.9 Å, and the atoms were relaxed in the fixed cell. Each of two unlike sites was calculated.", "No site between the atoms was calculated. Each relaxation kept its starting symmetry, so a lower form with less would have been missed. Zero-point motion and the entropy of vibrations are left out."], "caution": "The crystal's structure or ground state is in some doubt; see the notes after the results.", "values": {"replaces": "Cu", "heat_of_solution_from_its_element_eV": -1.52, "chemical_potential_of_the_replaced_atom_for_that_heat_from_its_element_eV": 0.0, "heat_of_solution_at_saturation_eV": -0.16, "change_of_volume_Å3_per_solute_atom": 6.0}, "structure": {"cell": {"a": 2.484, "c": 3.531}, "sites": [["Ni", "1a", 0, 0, 0], ["Cu", "1d", 0.5, 0.5, 0.5]], "relaxed_in": "r²SCAN", "starting_structure": "an ordered model of a disordered alloy, made by putting other elements into a structure from the Materials Project or the Crystallography Open Database and relaxing it with the learned potential PET-OMat"}, "ground_state": {"method": "r²SCAN", "program": "our DFT code", "energy_above_hull_meV_per_atom": 80, "magnetic_order": "ferromagnetic"}, "repeats": [{"of": "a solute", "report": ["Ta as a solute, by VASP in r²SCAN, with the atoms where our DFT code left them, and our DFT code's values in brackets: its heat of solution is −1.57 eV (−1.52), its heat at saturation is −0.21 eV (−0.16) and it changes the volume by 5.7 Å³ (6.0).", "Only the sites that gave those values were repeated. The repeat keeps the first calculation's atoms and supercell, so it doesn't show whether a lower form was missed, or test the supercell's size. It takes the first calculation's corrections for finer k-points and for the cell's swelling, its bulk modulus, and its chemical potentials as counted from the elements."], "run_times": {"this_calculation": ["Our DFT code, r²SCAN single point (2 atoms, 864 k-points, spin-polarised): 7 s on 4 vCPUs (AMD EPYC)."]}}], "notes_on_the_results": {"notes": ["Its heat of solution on Cu is −1.52 eV, counted from bcc Ta (space group Im-3m), so dissolving it gives off heat. That is for the growth of the host that favours the solute most, with a chemical potential, counted from the element at 0 K, of 0.00 eV for Cu, in equilibrium with elemental Ni. It would be −0.39 eV on Ni, in the growth that favours each. At saturation the heat on Cu is −0.16 eV, with chemical potentials, counted from the elements at 0 K, of −1.36 eV for Ta and 0.00 eV for Cu, in equilibrium with elemental Cu and solid TaNi₃ from the Materials Project. With little or no cost even then, it may dissolve far beyond the dilute limit, or form a compound that isn't listed. The host lies 80 meV per atom above its competing phases, which set the chemical potentials. Its own atoms' are on average that much higher, and one element's may be several times that, which would shift the heats.", "Relaxing moves the nearest atoms: 4 Cu by 0.09 Å outwards on average; 8 Ni by 0.01 Å outwards on average. By the cell's stress and the host's bulk modulus, each atom of Ta would swell the crystal by 6.0 Å³, or 55% of a mean atom's volume. For the fixed cell's strain, 0.02 eV has been taken off its energy there. The Ta has next to no moment. It changes the crystal's net moment by −2.92 μB.", "The remaining notes are on the crystal's structure and ground state.", "Another structure of this formula, one from the Materials Project in space group R-3m, lies 41 meV per atom below the crystal.", "DFT often gives a metal weak moments that the real one lacks, so this one's may not be real."]}, "run_times": {"this_property": ["Our DFT code, r²SCAN single point, 3 runs (2 atoms, 6,400 k-points, spin-polarised): 20 to 24 s each on 4 vCPUs (AMD EPYC), summing to 64 s.", "Our DFT code, r²SCAN single point, 6 runs (64 atoms, spin-polarised): from 50 s (3×3×3 k-mesh) to 5.3 min (200 k-points) on 16 vCPUs (AMD EPYC), summing to 13 min.", "Our DFT code, r²SCAN relaxation in a fixed cell, 4 runs (64 atoms, 3×3×3 k-mesh, spin-polarised): from 71 s (6 steps) to 83 s (5 steps) on 16 vCPUs (AMD EPYC), summing to 5.0 min.", "Its runs, timed or not, include those on the perfect crystal, but not any shared ones behind its elements' energies and its competing phases."]}}